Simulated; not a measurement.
{"material": "amorphous SiO₂/largely crystalline HfO₂ with an oxide layer of Yb", "family": "dipole layers between amorphous silica and largely crystalline hafnia", "design": {"dopant": "Yb", "codopant": null, "share": 50}, "added_cations_1e14_per_cm2": {"Yb": 7.26}, "method": "Learned potentials made this structure. NEP89 quenched the two films, and PET-MAD relaxed them, and then, with every mass set to 25 u, melted the middle of the stack at 5000 K, held it at 3200 K for 4.5 ps, cooled it to 1400 K in 9 ps and then to 100 K, and relaxed it. r²SCAN in VASP at 420 eV (PAW, Γ point, dipole correction) then relaxed it for up to 12 steps, towards 0.12 eV/Å. Atoms tagged 0 stayed where the potentials put them, and those tagged 2 moved as one body. A threshold shift is the vacuum step of a blank, which is the same stack with a layer of HfO₂, less this stack's. The learned potential is poor for open 4f shells, so it melted Lu in place of Yb, and only the DFT relaxation tells the two apart. There Yb is trivalent, with its 4f electrons held in the core, so their levels are left out of the gap. Our DFT code has no PAW file of Eu, Gd or Yb with 4f in the core, so VASP calculated these cells. The undoped ones are our DFT code's.", "check_against_measurements": "This method missed its check: for six elements, differences between mean shifts were 0.32 V off, where 0.25 was allowed and predicting no change gives 0.44. That supports a large change's direction, and not its size. The other quantities are unchecked. No measured shift was compared for Yb.", "limits": "There is no silicon channel, gate metal or fixed charge, and the layer was put at the interface by hand. The potentials have no explicit long-range electrostatics. PET-MAD's energies favour large dipoles more than r²SCAN's do, so it probably exaggerates differences between layers. The slab's free faces can set its gap. The melt's height is fixed by an assumed volume for each oxide, which the added thickness mostly repeats.", "note": "This is one small glass. Its step scatters from glass to glass by 0.6 to 1.2 V, depending on the layer, so only the mean of many is a prediction. A state's shares are of its weight inside VASP's PAW spheres, and another division would give other shares.", "zero_of_the_shifts": "The blank only adds HfO₂ to HfO₂, which should shift nothing, yet its vacuum step lies 0.26 ± 0.05 V from that of the stack with no layer, for an unknown cause. So the zero of these shifts is unsure by about that much, and those from the blank were mostly more negative than the measured ones.", "threshold_shift_of_all_cells_V": {"mean": -0.272, "standard_error": 0.088, "cells": 127, "mean_from_the_stack_with_no_layer": -0.004}, "r2SCAN": {"vacuum_step_hafnia_less_silica_eV": -0.838, "slab_gap_eV": 4.469, "highest_filled_state_shares": {"O": 0.87, "Si": 0.0, "Hf": 0.02, "Yb": 0.11}, "lowest_empty_state_shares": {"O": 0.35, "Si": 0.12, "Hf": 0.15, "Yb": 0.38}, "threshold_shift_V": -0.858, "largest_force_left_eV_per_angstrom": 0.303, "dopants": {"Yb": {"effective_coordination_number": 5.08, "oxygen_bond_angstrom": 2.191, "share_of_its_oxygens_on_Si": 0.52, "share_of_its_oxygens_on_Hf": 0.55}}, "Si_O_Si_bridges": 40, "oxygens_on_one_Si": 16, "O_O_bonds": 0}, "structure_from_the_learned_potentials": {"cell_angstrom": [10.5, 10.5, 29.0], "elements": "O O O O O Si Si O O O O O O O Si O O Si O O O Si Si Si Si O O Si O O O Si O Si O O O O O O O Si O O O Si O Si O O Si Si O O Si O Si O O Si Si O O O Si O Si O O Si O Si O O O O Hf Hf O Hf Hf O O O O O O O O Hf O O Hf Hf O Hf O Hf Hf O O O Hf O Hf Hf O Hf O Hf O O O O Hf O Hf Hf O Hf O Hf O Hf O O O O O O O O O O O O O O O Hf Hf Hf O O O O Yb Yb O Yb Yb O O Yb Yb Yb O O O O O O O Yb", "tags": "00010000110000011110000101110100111110010010011010111110110100111001111021121221221111122221212221111121122211212212122211121112221211222121211211111111111111111111", "positions_angstrom": [[8.595, 2.858, 5.172], [7.49, 2.323, 7.483], [4.572, 2.184, 7.767], [4.21, 2.777, 12.405], [8.938, 7.068, 8.424], [7.246, 3.088, 6.074], [4.482, 1.883, 6.178], [7.182, 4.684, 6.356], [6.505, 3.942, 12.273], [4.792, 0.109, 9.361], [0.291, 10.341, 7.837], [3.583, 8.041, 5.721], [9.866, 8.601, 6.131], [5.073, 6.066, 6.285], [10.054, 2.414, 5.775], [8.477, 5.846, 10.416], [1.678, 2.716, 12.661], [4.56, 1.697, 9.388], [3.147, 1.936, 10.265], [5.875, 2.416, 5.494], [7.478, 7.368, 6.322], [3.532, 6.531, 6.325], [8.811, 2.454, 8.405], [2.723, 7.02, 13.552], [6.568, 6.095, 6.859], [9.079, 3.735, 9.352], [2.428, 9.625, 10.291], [5.766, 1.33, 14.937], [2.935, 6.519, 7.845], [3.341, 4.964, 9.935], [10.207, 0.818, 5.437], [3.209, 9.513, 6.308], [6.363, 10.437, 15.549], [9.562, 9.059, 11.839], [0.659, 9.079, 12.185], [2.692, 0.396, 12.529], [8.976, 1.146, 9.314], [2.65, 5.409, 5.511], [6.499, 6.269, 8.48], [5.74, 2.215, 10.456], [4.184, 0.282, 5.933], [2.167, 3.931, 6.052], [0.742, 5.511, 9.331], [8.343, 9.506, 7.95], [10.048, 2.59, 7.385], [5.852, 8.047, 11.211], [6.24, 1.504, 13.338], [9.527, 10.202, 8.847], [5.923, 6.48, 11.669], [0.786, 3.398, 5.348], [2.851, 1.955, 11.899], [2.166, 9.448, 11.861], [9.66, 9.366, 10.228], [4.577, 8.193, 10.146], [9.883, 4.958, 10.068], [2.064, 4.099, 7.686], [3.758, 9.369, 9.4], [2.978, 8.196, 12.457], [1.741, 9.798, 5.713], [7.691, 6.859, 9.433], [8.673, 8.107, 7.155], [3.147, 9.31, 7.91], [8.859, 7.74, 12.433], [7.143, 8.162, 10.186], [9.399, 0.02, 14.312], [3.262, 2.797, 5.647], [2.335, 5.307, 8.757], [5.957, 8.945, 12.513], [8.894, 9.149, 15.112], [5.835, 2.497, 12.115], [8.996, 10.33, 12.733], [0.245, 10.005, 6.247], [3.967, 2.748, 23.761], [5.14, 2.714, 20.138], [4.251, 9.308, 18.01], [1.526, 2.747, 23.821], [9.05, 1.146, 19.665], [2.675, 4.497, 23.396], [9.175, 7.996, 21.807], [3.983, 7.928, 19.702], [0.086, 6.246, 22.297], [9.216, 9.752, 23.757], [5.312, 6.37, 20.186], [4.234, 6.697, 17.965], [5.654, 4.45, 18.167], [7.851, 2.863, 19.853], [2.698, 5.961, 19.869], [9.215, 2.751, 23.76], [6.774, 2.749, 23.814], [2.674, 0.996, 23.395], [6.455, 0.999, 21.996], [4.96, 9.764, 20.237], [7.921, 4.498, 23.388], [4.207, 4.619, 19.63], [1.525, 9.745, 23.82], [0.088, 2.748, 22.291], [9.178, 1.005, 21.804], [1.207, 2.631, 18.253], [4.073, 1.007, 19.611], [2.115, 9.574, 16.321], [2.951, 3.347, 18.79], [1.589, 2.16, 16.302], [2.674, 7.995, 23.397], [1.17, 6.889, 14.053], [1.249, 6.437, 18.618], [5.336, 6.249, 22.287], [6.45, 4.499, 21.997], [7.922, 7.998, 23.389], [2.072, 8.306, 19.292], [6.599, 2.691, 18.191], [3.927, 0.999, 21.81], [2.969, 5.535, 12.948], [6.774, 6.249, 23.813], [3.968, 9.751, 23.767], [8.928, 7.864, 19.593], [3.926, 8.003, 21.81], [3.633, 7.97, 16.553], [7.924, 0.999, 23.387], [1.203, 0.998, 22.005], [0.09, 9.746, 22.29], [10.315, 6.306, 20.14], [9.161, 4.42, 19.46], [10.448, 2.734, 20.088], [5.337, 2.748, 22.288], [7.214, 8.447, 18.66], [0.372, 4.562, 18.221], [8.029, 6.047, 19.14], [1.201, 4.499, 22.01], [1.527, 6.246, 23.828], [3.97, 6.249, 23.764], [1.821, 6.966, 16.744], [6.775, 9.749, 23.815], [10.232, 4.742, 11.613], [5.846, 8.086, 16.381], [9.172, 4.504, 21.805], [3.923, 4.502, 21.807], [9.216, 6.248, 23.768], [2.19, 0.884, 19.104], [1.203, 7.993, 22.008], [2.209, 0.771, 15.148], [5.336, 9.749, 22.291], [6.179, 9.868, 17.533], [0.528, 10.286, 14.519], [6.452, 8.0, 21.998], [4.14, 1.169, 14.978], [7.56, 0.691, 18.401], [0.953, 9.826, 18.372], [0.36, 8.191, 15.533], [9.94, 9.738, 20.049], [6.392, 6.475, 17.802], [8.42, 3.3, 15.458], [3.802, 7.406, 14.678], [9.011, 1.437, 14.898], [6.908, 8.363, 14.361], [8.099, 5.653, 12.747], [0.867, 4.592, 13.268], [5.15, 1.212, 17.936], [9.474, 4.538, 14.169], [10.273, 1.105, 18.086], [8.35, 3.681, 17.547], [6.4, 2.549, 15.855], [7.281, 6.349, 14.533], [10.178, 7.959, 17.957], [4.508, 4.995, 11.619]]}, "structure_after_r2SCAN": {"cell_angstrom": [10.5, 10.5, 29.0], "elements": "O O O O O Si Si O O O O O O O Si O O Si O O O Si Si Si Si O O Si O O O Si O Si O O O O O O O Si O O O Si O Si O O Si Si O O Si O Si O O Si Si O O O Si O Si O O Si O Si O O O O Hf Hf O Hf Hf O O O O O O O O Hf O O Hf Hf O Hf O Hf Hf O O O Hf O Hf Hf O Hf O Hf O O O O Hf O Hf Hf O Hf O Hf O Hf O O O O O O O O O O O O O O O Hf Hf Hf O O O O Yb Yb O Yb Yb O O Yb Yb Yb O O O O O O O Yb", "tags": "00010000110000011110000101110100111110010010011010111110110100111001111021121221221111122221212221111121122211212212122211121112221211222121211211111111111111111111", "positions_angstrom": [[8.595, 2.858, 5.172], [7.49, 2.323, 7.483], [4.572, 2.184, 7.767], [4.338, 2.943, 12.247], [8.938, 7.068, 8.424], [7.246, 3.088, 6.074], [4.482, 1.883, 6.178], [7.182, 4.684, 6.356], [6.605, 4.142, 12.093], [4.786, 0.154, 9.403], [0.291, 10.341, 7.837], [3.583, 8.041, 5.721], [9.866, 8.601, 6.131], [5.073, 6.066, 6.285], [10.054, 2.414, 5.775], [8.57, 5.905, 10.477], [1.904, 2.67, 12.908], [4.571, 1.747, 9.354], [3.166, 2.004, 10.241], [5.875, 2.416, 5.494], [7.478, 7.368, 6.322], [3.532, 6.531, 6.325], [8.811, 2.454, 8.405], [2.808, 7.03, 13.392], [6.568, 6.095, 6.859], [9.015, 3.794, 9.292], [2.401, 9.664, 10.241], [5.888, 1.651, 14.669], [2.935, 6.519, 7.845], [3.38, 4.946, 9.884], [10.207, 0.818, 5.437], [3.209, 9.513, 6.308], [6.575, 10.813, 15.27], [9.606, 9.189, 11.805], [0.694, 9.164, 12.219], [2.821, 0.453, 12.442], [8.988, 1.151, 9.324], [2.65, 5.409, 5.511], [6.499, 6.269, 8.48], [5.812, 2.344, 10.29], [4.184, 0.282, 5.933], [2.167, 3.931, 6.052], [0.747, 5.554, 9.284], [8.343, 9.506, 7.95], [10.048, 2.59, 7.385], [5.884, 8.202, 11.152], [6.406, 1.681, 13.078], [9.527, 10.202, 8.847], [5.976, 6.687, 11.774], [0.786, 3.398, 5.348], [2.993, 2.036, 11.876], [2.201, 9.524, 11.818], [9.727, 9.344, 10.193], [4.597, 8.224, 10.098], [9.922, 4.93, 10.045], [2.064, 4.099, 7.686], [3.753, 9.408, 9.386], [3.038, 8.278, 12.368], [1.741, 9.798, 5.713], [7.714, 6.847, 9.44], [8.673, 8.107, 7.155], [3.147, 9.31, 7.91], [8.831, 7.932, 12.47], [7.176, 8.188, 10.128], [9.483, 0.368, 14.091], [3.262, 2.797, 5.647], [2.335, 5.307, 8.757], [5.998, 9.245, 12.335], [9.016, 9.511, 14.92], [5.965, 2.68, 11.911], [9.026, 10.538, 12.534], [0.245, 10.005, 6.247], [4.151, 3.19, 23.239], [5.413, 3.182, 19.637], [4.353, 9.675, 17.558], [1.71, 3.189, 23.3], [9.25, 1.557, 19.167], [2.859, 4.938, 22.874], [9.359, 8.438, 21.285], [4.189, 8.352, 19.197], [0.271, 6.688, 21.775], [9.4, 10.193, 23.235], [5.444, 6.774, 19.75], [4.492, 7.066, 17.505], [5.844, 4.853, 17.626], [8.064, 3.266, 19.466], [2.852, 6.287, 19.3], [9.399, 3.192, 23.238], [6.958, 3.19, 23.292], [2.858, 1.438, 22.873], [6.639, 1.441, 21.474], [5.171, 10.234, 19.703], [8.105, 4.94, 22.866], [4.426, 5.09, 19.084], [1.71, 10.186, 23.298], [0.272, 3.19, 21.769], [9.362, 1.446, 21.282], [1.402, 3.02, 17.839], [4.163, 1.55, 19.157], [2.275, 9.89, 15.817], [3.191, 3.56, 18.508], [1.758, 2.68, 15.843], [2.858, 8.437, 22.875], [1.244, 6.936, 13.851], [1.382, 6.826, 18.168], [5.52, 6.69, 21.765], [6.635, 4.941, 21.475], [8.106, 8.439, 22.867], [2.254, 8.667, 18.819], [6.723, 3.07, 17.896], [4.111, 1.441, 21.288], [2.98, 5.561, 12.722], [6.959, 6.691, 23.291], [4.152, 10.193, 23.245], [9.065, 8.254, 19.051], [4.11, 8.444, 21.288], [3.784, 8.316, 16.132], [8.108, 1.441, 22.865], [1.387, 1.439, 21.484], [0.274, 10.188, 21.768], [10.438, 6.723, 19.65], [9.322, 4.839, 18.998], [10.645, 3.145, 19.597], [5.521, 3.19, 21.766], [7.393, 8.821, 18.125], [0.564, 4.94, 17.774], [8.242, 6.453, 18.464], [1.385, 4.941, 21.488], [1.712, 6.688, 23.306], [4.154, 6.69, 23.242], [1.981, 7.322, 16.343], [6.959, 10.191, 23.293], [10.408, 4.538, 11.506], [5.892, 8.566, 15.918], [9.356, 4.946, 21.283], [4.108, 4.944, 21.285], [9.4, 6.689, 23.246], [2.32, 1.232, 18.619], [1.387, 8.434, 21.486], [2.307, 1.234, 14.707], [5.52, 10.191, 21.769], [6.278, 10.251, 17.23], [0.592, 10.72, 14.266], [6.636, 8.441, 21.476], [4.27, 1.48, 14.677], [7.704, 1.114, 17.999], [1.144, 10.199, 17.876], [0.513, 8.515, 15.17], [10.11, 10.143, 19.52], [6.682, 6.762, 16.909], [8.477, 3.607, 15.202], [3.984, 7.295, 14.44], [9.064, 1.811, 14.544], [7.067, 8.768, 14.137], [8.048, 5.916, 12.77], [0.941, 4.684, 13.238], [5.296, 1.607, 17.54], [9.506, 4.938, 14.0], [10.466, 1.526, 17.588], [8.492, 4.051, 17.21], [6.472, 2.936, 15.496], [7.338, 6.638, 14.731], [10.345, 8.351, 17.447], [4.6, 5.138, 11.486]]}, "run_times": ["melt and quench of 2 cells with the learned potential PET-MAD, 64 runs (164 atoms): 2,050 to 5,884 s each on 4 vCPUs (AMD EPYC, Intel Xeon).", "r²SCAN relaxation in VASP, 128 runs (164 atoms): 921 to 14,231 s each on 16 vCPUs (AMD EPYC, Intel Xeon).", "HSE06 single point in VASP, 4 runs (164 atoms): 1,206 to 1,840 s each on 16 vCPUs (AMD EPYC)."]}